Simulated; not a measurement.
{"formula": "Cu(BF4)2", "space_group": "C2/m", "property": "surface energy and band edges", "of": {"face": "(0 1 0)", "termination": "2 F, with CuB2F4 at 1.11 Å beneath it as cut"}, "method": {"name": "r²SCAN+rVV10 on a slab, with HSE06 for the band edges that are marked so", "program": "dft", "known_error": "Magnets with a gap are untested, and on ten faces of other crystals ionisation energies were on average 0.8 eV too low in r²SCAN and 0.4 eV off in HSE06, and up to 1.7 and 1.1 too low."}, "notes": ["The slab was started in the crystal's magnetic order, and no other was tried at the face.", "Layers, chains or molecules can stay where the learned potential left them, with forces under the limit, so the outer atoms' moves are unsure.", "The moments are sizes, for each element's outermost atoms, however deep those lie. Each is within a sphere whose radius is about 0.4 of its atom's shortest bond, so a change in that bond at the face changes the value by that alone.", "The cut breaks no bond between nearest neighbours.", "The slab's atoms weren't shaken in DFT, so any distortion that orders the orbitals at the face may have been missed. In our tests with a U on six faces whose ions have a choice of orbitals, shaking lowered two surface energies, by 12 and 23%.", "The slab is bare and stoichiometric. A learned potential (PET-OMat) chose its cut and starting positions, from which r²SCAN+rVV10 relaxed it, with its middle held. A reconstruction may have been missed.", "The remaining notes are on the crystal's structure and ground state.", "Without a U, the gap in r²SCAN+rVV10 of a compound with moments on an open d shell can be several times too narrow.", "r²SCAN+rVV10 can choose the wrong magnetic order, or give one to a crystal that really has none."], "caution": "The crystal's structure or ground state is in some doubt; see the notes after the results.", "structure": {"cell": {"a": 9.03, "b": 5.743, "c": 4.866, "beta": 96.7}, "sites": [["Cu", "2a", 0, 0, 0], ["B", "4i", 0.2006, 0, 0.6739], ["F", "4i", 0.1612, 0, 0.3915], ["F", "4i", 0.3481, 0, 0.7485], ["F", "8j", 0.1262, 0.1934, 0.7966]], "relaxed_in": "r²SCAN+rVV10", "starting_structure": "a calculated one from the Alexandria database", "slab": {"atoms": 66, "thickness_A": 17.2, "surface_cell": {"a": 4.87, "b": 9.03, "gamma": 83.3}}}, "values": {"surface_energy_J_per_m2": 0.12, "ionisation_energy_eV": 8.56, "electron_affinity_eV": 7.12, "ionisation_energy_hse06_eV": 10.77, "electron_affinity_hse06_eV": 5.83, "gap_at_face_eV": 1.43, "tensile_surface_stress_averaged_over_directions_N_per_m": 0.1, "outer_atoms_move_out_from_slab_middle_A": {"F": -0.02}, "moment_within_spheres_of_topmost_atoms_μB": {"Cu": 0.77}, "their_moment_within_spheres_in_the_crystal_μB": {"Cu": 0.77}}, "ground_state": {"method": "r²SCAN+rVV10", "program": "dft", "energy_above_hull_meV_per_atom": 42, "magnetic_order": "ferromagnetic", "kind_of_order_is_decided_in_this_method": false}, "notes_on_the_results": {"notes": ["The remaining notes are on the crystal's structure and ground state.", "The crystal's relaxation moved far from the starting structure.", "The magnetic order is undecided, since the lowest states are too close to rank with confidence."]}, "run_times": {"this_property": ["The learned potential PET-OMat, first guess at the structure, which DFT may not use (11 atoms): 15 s on 4 vCPUs (AMD EPYC).", "The learned potential PET-OMat, screening and relaxations of candidate slabs, 3 runs (at most 96 atoms): from 78 s (1 face) to 7.0 min (14 faces) on 16 vCPUs (AMD EPYC), summing to 9.9 min.", "r²SCAN+rVV10 relaxation in a fixed cell, 6 runs (spin-polarised, cell with vacuum): from 29 s (33 atoms, 12 k-points, 5 steps) to 68 s (44 atoms, 8 k-points, 7 steps) on 16 vCPUs (Intel Xeon), summing to 4.4 min.", "r²SCAN+rVV10 single point, 9 runs (spin-polarised, cell with vacuum): from 18 s (33 atoms, 9 k-points) to 52 s (55 atoms, 20 k-points) on 16 vCPUs, summing to 4.2 min.", "r²SCAN+rVV10 single point, 3 runs (11 atoms, spin-polarised): from 21 s (135 k-points) to 31 s (120 k-points) on 4 vCPUs (Intel Xeon), summing to 83 s.", "r²SCAN+rVV10 single point with band energies, 3 runs (spin-polarised, cell with vacuum): from 1.7 min (55 atoms, 20 k-points, bands at 38 k-points) to 3.3 min (55 atoms, 20 k-points, bands at 28 k-points) on 16 vCPUs (Intel Xeon), summing to 7.5 min.", "r²SCAN+rVV10 single point with band energies (11 atoms, 60 k-points, bands at 1 k-point, spin-polarised): 11 s on 4 vCPUs (Intel Xeon).", "HSE06 single point, 4 runs (spin-polarised): from 23 s (11 atoms, 60 k-points) to 2.9 min (44 atoms, 6 k-points, cell with vacuum) on 16 vCPUs (Intel Xeon), summing to 8.3 min.", "Together these used 9.3 vCPU-hours.", "These runs were for 3 cuts of its faces together."]}}